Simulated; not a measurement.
{"formula": "Ti5FeRh6", "space_group": "Immm", "property": "electric field gradients and quadrupole couplings", "method": {"name": "r²SCAN", "program": "dft", "known_error": "In our tests on 74 crystals, none a known magnet or with a U, 83 quadrupole couplings lay typically 10% from the measured ones, but small ones can be far off, and in four salts with nearly degenerate d orbitals Fe's Mössbauer splittings were mostly 1.6 to 3 times too large."}, "notes": ["The gradients are for atoms at rest. Vzz is the tensor's principal value of largest size. A coupling is the size of eQVzz/h, for the isotope's tabulated quadrupole moment Q (Stone, IAEA, INDC(NDS)-0833, 2021). A site's number counts its element's sites in the structure's order.", "The gradients are those of the magnetic state, whose order, uneven filling of the orbitals or slight distortion can give a site a gradient or an asymmetry that the structure's symmetry forbids. Where it makes a site's atoms differ, the largest is given. An NQR line leaves out the hyperfine field of that order, which would split it.", "The remaining notes are on the crystal's structure and ground state.", "r²SCAN puts the magnetic metals Cr, Fe and Co too low in energy beside many of their compounds, so one that has been made can seem unstable, most of all where that element is among its competing phases.", "r²SCAN can give a metal moments that are too large, or that the real one lacks, and can choose the wrong order."], "caution": "Some of these results are doubtful; see the notes after them.", "structure": {"cell": {"a": 4.152, "b": 6.819, "c": 12.241}, "sites": [["Ti", "2a", 0, 0, 0], ["Ti", "4i", 0, 0, 0.3605], ["Ti", "4j", 0.5, 0, 0.1833], ["Fe", "2d", 0.5, 0, 0.5], ["Rh", "4h", 0, 0.2824, 0.5], ["Rh", "8l", 0, 0.2309, 0.1675]], "relaxed_in": "r²SCAN", "starting_structure": "a guess, made by putting other elements into another crystal's structure, and relaxing or resizing it with learned potentials"}, "values": {"sites": {"Ti1": {"Vzz_1e21_V_per_m2": -2.26, "asymmetry": 0.38, "Vzz_axis": "along a", "isotope": "49Ti", "quadrupole_coupling_size_MHz": 13.5, "highest_NQR_line_MHz": 2.85}, "Ti2": {"Vzz_1e21_V_per_m2": 1.34, "asymmetry": 0.68, "Vzz_axis": "along a", "isotope": "49Ti", "quadrupole_coupling_size_MHz": 8.0, "highest_NQR_line_MHz": 1.63}, "Ti3": {"Vzz_1e21_V_per_m2": 0.89, "asymmetry": 0.96, "Vzz_axis": "along c", "isotope": "49Ti", "quadrupole_coupling_size_MHz": 5.32, "highest_NQR_line_MHz": 1.03}, "Fe": {"Vzz_1e21_V_per_m2": 2.75, "asymmetry": 0.01}, "Rh1": {"Vzz_1e21_V_per_m2": 2.28, "asymmetry": 0.15}, "Rh2": {"Vzz_1e21_V_per_m2": 5.59, "asymmetry": 0.62}}}, "ground_state": {"method": "r²SCAN", "program": "dft", "energy_above_hull_meV_per_atom": 12, "magnetic_order": "ferromagnetic", "kind_of_order_is_decided_in_this_method": false}, "notes_on_the_results": {"notes": ["At Fe, Rh1 and Rh2, a coarser mesh of k-points may change the gradient by up to a quarter, or by 0.04 × 10²¹ V/m² where it is small.", "Where the asymmetry is near 1, Vzz's sign and axis say little.", "The remaining notes are on the crystal's structure and ground state.", "The magnetic order is undecided, since the lowest states are too close to rank with confidence."]}, "run_times": {"this_property": ["r²SCAN single point with electric field gradients, 2 runs (12 atoms, spin-polarised): 31 s (480 k-points) and 61 s (1,080 k-points) on 16 vCPUs (AMD EPYC)."]}}